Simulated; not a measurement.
{"formula": "FePt3", "space_group": "Pm-3m", "property": "phonon spectrum", "method": {"name": "harmonic phonons by finite displacements in r²SCAN", "program": "The DFT code for the forces and phonopy 4.13 for the interpolation, with our own scripts for the force constants and sums", "known_error": "In our tests on crystals that r²SCAN makes magnetic metals, the highest optical frequency at Γ, without any longitudinal shift, was typically 4% from the measured one and at worst 19% (12 crystals), but it gave a stable ferromagnet (hcp Co) a large imaginary mode in two programs."}, "notes": ["The force constants are from frozen waves at 6 distinct wavevectors, on a superlattice that is at least 7 Å across.", "Its magnetic state has less symmetry than its space group, as has any distortion that comes with it, which can split modes, and where it makes two kinds of one named point, the softer is listed.", "The electrons are smeared by 0.15 eV, which weakens any anomaly that comes from the Fermi surface.", "On a superlattice under 10 Å across the displacements may be off by 5% or more, since it has few of the long waves on which they rest.", "The sums over the modes are given whether or not the crystal survives to each temperature, and leave out anharmonicity, thermal expansion, the electrons' part and the spins' part.", "The k-points can move a metal's low modes far: in our tests a denser mesh raised one by half in one metal, and made a large imaginary one real in another.", "An instability that the Fermi surface causes between the calculated wavevectors could be missed, as could a weak one to a uniform strain.", "The Debye temperature is that of a Debye spectrum with the same mean frequency, and can lie far from the usual one, which rests on the sound waves.", "The dispersion's lines are in the reciprocal axes of the conventional cell, and run from Γ up to the wave that doubles the primitive cell. A point with * is interpolated, which is least sure for the lowest branches, and can make a real mode imaginary. On a superlattice under 10 Å across, a low mode with * can be off by half or more, as one was in our test of HfVGe. The moments make some equivalent directions unlike. Each line is only one of those, and its indices don't say which.", "The values leave out spin–orbit coupling.", "The remaining notes are on the crystal's structure and ground state.", "A non-collinear magnetic order, of which none was calculated, may be lower.", "r²SCAN can give a metal moments that are too large, or that the real one lacks, and can choose the wrong order."], "caution": "The crystal's structure or ground state is in some doubt; see the notes after the results.", "values": {"has_imaginary_modes": false, "highest_frequency_cm-1": 220, "optical_frequencies_at_gamma_cm-1": [110, 110, 119, 155, 155, 157, 191, 194, 194], "frequencies_at_zone_boundary_cm-1": {"R": [57, 57, 59, 110, 118, 120, 126, 126, 189, 189, 192, 220], "M": [61, 99, 105, 107, 108, 112, 148, 168, 178, 190, 191, 195], "X": [77, 84, 96, 101, 103, 129, 155, 170, 174, 175, 176, 210]}, "dispersion_cm-1": {"(ζ, 0, 0)": {"ζ = 0": [0, 0, 0, 110, 110, 119, 155, 155, 157, 191, 194, 194], "ζ = 1/8*": [25, 26, 45, 109, 109, 118, 157, 158, 160, 189, 192, 193], "ζ = 1/4*": [48, 51, 84, 107, 107, 115, 161, 162, 167, 185, 187, 195], "ζ = 3/8*": [67, 72, 101, 104, 108, 114, 162, 166, 169, 179, 181, 205], "ζ = 1/2": [77, 84, 96, 101, 103, 129, 155, 170, 174, 175, 176, 210]}, "(ζ, ζ, 0)": {"ζ = 0": [0, 0, 0, 110, 110, 119, 155, 155, 157, 191, 194, 194], "ζ = 1/8*": [35, 37, 62, 105, 112, 118, 158, 159, 163, 187, 190, 193], "ζ = 1/4*": [60, 69, 93, 99, 115, 128, 151, 161, 177, 178, 189, 192], "ζ = 3/8*": [68, 93, 95, 105, 111, 131, 155, 155, 171, 184, 187, 191], "ζ = 1/2": [65, 104, 104, 109, 109, 116, 145, 165, 171, 184, 184, 193]}, "(ζ, ζ, ζ)": {"ζ = 0": [0, 0, 0, 110, 110, 119, 155, 155, 157, 191, 194, 194], "ζ = 1/8*": [40, 42, 77, 103, 112, 120, 158, 159, 164, 188, 188, 193], "ζ = 1/4*": [62, 65, 83, 119, 125, 129, 143, 148, 175, 186, 188, 198], "ζ = 3/8*": [63, 64, 66, 117, 124, 125, 131, 134, 185, 188, 190, 212], "ζ = 1/2": [57, 57, 59, 110, 118, 120, 126, 126, 189, 189, 192, 220]}}, "density_of_states": {"bin_width_cm-1": 20, "percent_of_modes": [0, 1, 3, 13, 9, 14, 13, 11, 12, 22, 3, 0]}, "mean_frequency_cm-1": 135, "mean_frequency_by_element_cm-1": {"Fe": 173, "Pt": 122}, "debye_temperature_of_the_mean_frequency_K": 259, "widest_gap_cm-1": 0, "zero_point_energy_meV_per_atom": 25.1, "vibrational_free_energy_meV_per_atom": {"50 K": 24, "100 K": 20, "200 K": -3, "298 K": -37, "600 K": -185, "1000 K": -441}, "vibrational_entropy_J_per_K_mol_atoms": {"50 K": 4.3, "100 K": 13.9, "200 K": 28.4, "298 K": 37.8, "600 K": 54.9, "1000 K": 67.6}, "isochoric_heat_capacity_J_per_K_mol_atoms": {"50 K": 9.1, "100 K": 18.2, "200 K": 22.9, "298 K": 24.0, "600 K": 24.7, "1000 K": 24.9}, "isochoric_specific_heat_at_298_K_J_per_g_K": 0.15, "mean_on_site_force_constant_N_per_m": {"Fe": 101, "Pt": 194}, "rms_displacement_along_one_axis_at_298_K_Å": {"Fe": 0.073, "Pt": 0.064}, "rms_displacement_along_one_axis_at_0_K_Å": {"Fe": 0.043, "Pt": 0.029}}, "structure": {"cell": {"a": 3.884}, "sites": [["Fe", "1a", 0, 0, 0], ["Pt", "3c", 0, 0.5, 0.5]], "relaxed_in": "r²SCAN", "starting_structure": "a measured one from the Crystallography Open Database"}, "ground_state": {"method": "r²SCAN", "program": "dft", "energy_above_hull_meV_per_atom": 0, "magnetic_order": "antiferromagnetic"}, "notes_on_the_results": {"notes": ["The zone's boundary is listed only where a wave doubles the cell. The softest mode there has 100% of its kinetic energy on Pt. Pt moves furthest.", "The spectrum has no gap wider than 6 cm⁻¹.", "The forces are those of its calculated antiferromagnetic order at 0 K.", "The remaining notes are on the crystal's structure and ground state.", "Learned potentials relaxed some other structures of this formula and put them higher, and DFT didn't calculate them, so one may still be lower.", "In its magnetic order, a distortion strains the crystal by up to 0.8%, which is averaged out in the structure that is given."]}, "run_times": {"this_property": ["r²SCAN single point, 17 runs (spin-polarised): from 29 s (8 atoms, 1,152 k-points) to 5.9 min (16 atoms, 576 k-points) on 16 vCPUs, summing to 64 min.", "phonopy, phonon spectrum and thermal properties from given force constants (4 atoms): 2 s on 4 vCPUs (AMD EPYC).", "phonopy, phonon density of states from given force constants (4 atoms): 1 s on 4 vCPUs (AMD EPYC).", "phonopy, phonon dispersion from given force constants (4 atoms): 1 s on 4 vCPUs (AMD EPYC).", "Together these used 17 vCPU-hours."]}}